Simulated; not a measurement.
{"series": "PtF4* → PtF3* + F*, on the clean faces of conductors", "what_changes": "the face", "about": "These values are gathered from the members' own records, and the series may have further members that aren't given here. A pair of members is compared in the methods that have both. The methods disagree on it if two put it in opposite orders, each by more than any stated margin, and it's otherwise too close to tell if one is within that margin. Signs are counted likewise. A percentage is null where the mean size is within the margin. Agreement between methods doesn't show that they're right.", "quantities": [{"quantity": "the reaction's energy, in eV", "methods_and_checks": ["Plane-wave PAW DFT. rev-vdW-DF2 made the structures and vibrations, from starts that learned potentials proposed, and r²SCAN+rVV10, optB88-vdW and RPBE are single points on those structures. optB88-vdW is close kin to rev-vdW-DF2, so their agreement shows little, and RPBE has no dispersion, so it binds large fragments too weakly. A star marks what is adsorbed. Each fragment is alone in its cell on a clean face, where a film that grows is crowded and rough. Energies are electronic, with no zero-point energy unless they say so. Against 9 binding energies of H, O and small molecules on Ru, Rh and Ir, derived from measurements, the mean absolute error was 0.33 eV (29% of the mean size) in rev-vdW-DF2, 0.49 (43%) in r²SCAN+rVV10, 0.33 (29%) in optB88-vdW and 0.29 (25%) in RPBE. In rev-vdW-DF2, all of them were too strong. RPBE's error is mostly that of NH₃ and two alkanes, which it binds too weakly or not at all. In rev-vdW-DF2, 7 differences between them of over 0.2 eV (0.61 on average) were 25% off, and 100% had the right sign. So rev-vdW-DF2 missed our pass mark (0.2 eV and 25%, with differences under 50% off and 85% right in sign). Trends between faces are barely tested. No measured case had a halogen, a precursor or a large ligand, or was on Mo or a compound. In all 26 whole reactions that were checked against tabulated enthalpies (of metal halides, carbonyls and RuO₄), all four methods put the way from the gaseous precursor to the film too far uphill, by a mean 1.6 to 1.9 eV a molecule (47% to 57% of the mean size). Their spread doesn't show this error, and how it's shared among the steps is unknown."], "members": [{"member": "Pt(111)", "rev-vdW-DF2": -0.02, "r²SCAN+rVV10": 0.02, "optB88-vdW": 0.05, "RPBE": -0.09}, {"member": "PtSi(011)", "rev-vdW-DF2": -1.56, "r²SCAN+rVV10": -1.57, "optB88-vdW": -1.54, "RPBE": -1.74}], "agreement": {"margin": 0.05, "all methods but RPBE": {"on_each_member's_sign": {"agree": 1, "disagree": 0, "too_close_to_tell": 1}, "on_each_pair's_order": {"agree": 1, "disagree": 0}}, "all methods": {"on_each_member's_sign": {"agree": 1, "disagree": 0, "too_close_to_tell": 1}, "on_each_pair's_order": {"agree": 1, "disagree": 0}}, "r²SCAN+rVV10 against rev-vdW-DF2": {"on_each_member's_sign": {"agree": 1, "disagree": 0, "too_close_to_tell": 1}, "on_each_pair's_order": {"agree": 1, "disagree": 0}, "mean_difference": 0.015, "mean_absolute_difference_as_percent_of_the_mean_size": 3.2, "mean_absolute_difference_in_changes_between_members_as_percent_of_their_mean_size": 3.2}, "optB88-vdW against rev-vdW-DF2": {"on_each_member's_sign": {"agree": 1, "disagree": 0, "too_close_to_tell": 1}, "on_each_pair's_order": {"agree": 1, "disagree": 0}, "mean_difference": 0.045, "mean_absolute_difference_as_percent_of_the_mean_size": 5.7, "mean_absolute_difference_in_changes_between_members_as_percent_of_their_mean_size": 3.2}, "RPBE against rev-vdW-DF2": {"on_each_member's_sign": {"agree": 1, "disagree": 0, "too_close_to_tell": 1}, "on_each_pair's_order": {"agree": 1, "disagree": 0}, "mean_difference": -0.125, "mean_absolute_difference_as_percent_of_the_mean_size": 15.8, "mean_absolute_difference_in_changes_between_members_as_percent_of_their_mean_size": 7.1}}}, {"quantity": "the barrier, as the rise from the reactants to the highest of them, the top and the products, in eV", "methods_and_checks": ["Plane-wave PAW DFT. rev-vdW-DF2 made the structures and vibrations, from starts that learned potentials proposed, and r²SCAN+rVV10, optB88-vdW and RPBE are single points on those structures. optB88-vdW is close kin to rev-vdW-DF2, so their agreement shows little, and RPBE has no dispersion, so it binds large fragments too weakly. A star marks what is adsorbed. Each fragment is alone in its cell on a clean face, where a film that grows is crowded and rough. Energies are electronic, with no zero-point energy unless they say so. Against 15 barriers of small molecules on Ru, Rh, Ir and NiAl, derived from measurements (three are those of functionals that match molecular beams, one of them RPBE), the mean absolute error was 0.41 eV (46% of the mean size) in rev-vdW-DF2, 0.50 (55%) in r²SCAN+rVV10, 0.35 (39%) in optB88-vdW and 0.16 (18%) in RPBE. On average rev-vdW-DF2 put the 7 from the gas 0.56 eV (77%) too low, the 5 splittings on the surface 0.29 eV (31%) too low and the 3 recombinations 0.28 eV (22%) too high. In rev-vdW-DF2, 29 differences between them of over 0.2 eV (0.87 on average) were 58% off, and 86% had the right sign. So rev-vdW-DF2 missed our pass mark (0.2 eV and 25%, with differences under 50% off and 85% right in sign). RPBE met it. Trends between faces are barely tested. No measured case had a halogen, a precursor or a large ligand, or was on Mo or a silicide. In all 26 whole reactions that were checked against tabulated enthalpies (of metal halides, carbonyls and RuO₄), all four methods put the way from the gaseous precursor to the film too far uphill, by a mean 1.6 to 1.9 eV a molecule (47% to 57% of the mean size). Their spread doesn't show this error, and how it's shared among the steps is unknown."], "members": [{"member": "Pt(111)", "rev-vdW-DF2": 0.63, "r²SCAN+rVV10": 0.65, "optB88-vdW": 0.69, "RPBE": 0.68}, {"member": "PtSi(011)", "note": "Further bonds part past its top.", "rev-vdW-DF2": 0.06, "r²SCAN+rVV10": 0.14, "optB88-vdW": 0.05, "RPBE": 0.16}], "agreement": {"margin": 0.05, "all methods but RPBE": {"on_each_member's_sign": {"agree": 1, "disagree": 0, "too_close_to_tell": 1}, "on_each_pair's_order": {"agree": 1, "disagree": 0}}, "all methods": {"on_each_member's_sign": {"agree": 1, "disagree": 0, "too_close_to_tell": 1}, "on_each_pair's_order": {"agree": 1, "disagree": 0}}, "r²SCAN+rVV10 against rev-vdW-DF2": {"on_each_member's_sign": {"agree": 2, "disagree": 0}, "on_each_pair's_order": {"agree": 1, "disagree": 0}, "mean_difference": 0.05, "mean_absolute_difference_as_percent_of_the_mean_size": 14.5, "mean_absolute_difference_in_changes_between_members_as_percent_of_their_mean_size": 10.5}, "optB88-vdW against rev-vdW-DF2": {"on_each_member's_sign": {"agree": 1, "disagree": 0, "too_close_to_tell": 1}, "on_each_pair's_order": {"agree": 1, "disagree": 0}, "mean_difference": 0.025, "mean_absolute_difference_as_percent_of_the_mean_size": 10.1, "mean_absolute_difference_in_changes_between_members_as_percent_of_their_mean_size": 12.3}, "RPBE against rev-vdW-DF2": {"on_each_member's_sign": {"agree": 2, "disagree": 0}, "on_each_pair's_order": {"agree": 1, "disagree": 0}, "mean_difference": 0.075, "mean_absolute_difference_as_percent_of_the_mean_size": 21.7, "mean_absolute_difference_in_changes_between_members_as_percent_of_their_mean_size": 8.8}}}]}